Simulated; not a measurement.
{"formula": "Rb2Li2P2Se6", "space_group": "C2/m", "property": "effective masses", "method": {"name": "r²SCAN+rVV10 without spin–orbit coupling or phonons, as the bare bands' conductivity masses, averaged over each edge's carriers at 300 K", "program": "The DFT code and BoltzTraP2 26.3.1", "known_error": "In our tests against HSE06 with spin–orbit coupling, r²SCAN's mean masses were 8% off for the electrons of 12 semiconductors and 13% off for the holes of nine, which were mostly too light."}, "notes": ["A carrier's mass is the harmonic mean over directions.", "The distance to the next band is the least at one k-point, among the states within 0.1 eV of the edge.", "Coordinates of k are in the reciprocal axes of the conventional cell.", "The remaining notes are on the crystal's structure and ground state.", "The gap in r²SCAN+rVV10 is typically 20 to 30% too narrow, by our tests."], "structure": {"cell": {"a": 12.624, "b": 7.436, "c": 7.36, "beta": 97.92}, "sites": [["Rb", "4i", 0.159, 0, 0.3494], ["Li", "4g", 0, 0.3091, 0], ["P", "4i", 0.4799, 0, 0.345], ["Se", "4i", 0.369, 0, 0.7698], ["Se", "8j", 0.1079, 0.2519, 0.7315]], "relaxed_in": "r²SCAN+rVV10", "starting_structure": "a calculated one from the Alexandria database"}, "values": {"electron_mass_mₑ": 0.54, "electron_masses_by_direction_mₑ": {"along b": 0.27, "along a": 0.55, "normal to the ab plane": 19}, "electron_density_of_states_mass_mₑ": 1.4, "effective_density_of_conduction_states_at_300_K_per_cm3": 4e+19, "conduction_bottom_at": "zone-boundary point k = (0, 0, 0.5)", "distance_to_the_next_conduction_band_eV": 0.35, "hole_mass_mₑ": 0.99, "hole_masses_by_direction_mₑ": {"along b": 0.52, "at 8° from a": 1.2, "at 8° from the normal to the ab plane": 3.6}, "hole_density_of_states_mass_mₑ": 1.3, "effective_density_of_valence_states_at_300_K_per_cm3": 3.5e+19, "valence_top_at": "Γ", "distance_to_the_next_valence_band_eV": 0.22}, "ground_state": {"method": "r²SCAN+rVV10", "program": "dft", "energy_above_hull_meV_per_atom": 39, "magnetic_order": "none"}, "run_times": {"this_property": ["r²SCAN+rVV10 single point with band energies, 6 runs (12 atoms, 30 k-points): from 9 s (bands at 53 k-points) to 30 s (bands at 320 k-points) on 16 vCPUs (Intel Xeon), summing to 2.0 min.", "r²SCAN+rVV10 single point with band energies (12 atoms, 30 k-points, bands at 1 k-point): 12 s on 4 vCPUs (Intel Xeon).", "BoltzTraP2, band interpolation and Boltzmann transport (12 atoms, 5 bands, 725 irreducible k-points): 22 s on 4 vCPUs (AMD EPYC).", "Together these used 35 vCPU-minutes."]}}